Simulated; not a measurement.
{"material": "amorphous SiO₂/largely crystalline HfO₂ with an oxide layer of 75% Sn and 25% Ag", "family": "dipole layers between amorphous silica and largely crystalline hafnia", "design": {"dopant": "Sn", "codopant": "Ag", "share": 25}, "added_cations_1e14_per_cm2": {"Ag": 1.81, "Sn": 5.44}, "method": "Learned potentials made this structure. NEP89 quenched the two films, and PET-MAD relaxed them, and then, with every mass set to 25 u, melted the middle of the stack at 5000 K, held it at 3200 K for 4.5 ps, cooled it to 1400 K in 9 ps and then to 100 K, and relaxed it. r²SCAN at 500 eV (PAW, Γ point, dipole correction) then relaxed it for up to 12 steps, towards 0.12 eV/Å. Atoms tagged 0 stayed where the potentials put them, and those tagged 2 moved as one body. The undoped stacks' and crystalline oxides' values were calculated beforehand in the DFT code, with the same PAW files. A threshold shift is the vacuum step of a blank, which is the same stack with a layer of HfO₂, less this stack's.", "check_against_measurements": "This method missed its check: for six elements, differences between mean shifts were 0.32 V off, where 0.25 was allowed and predicting no change gives 0.44. That supports a large change's direction, and not its size. The other quantities are unchecked. No measured shift was compared for Ag. No measured shift was compared for Sn.", "limits": "There is no silicon channel, gate metal or fixed charge, and the layer was put at the interface by hand. The potentials have no explicit long-range electrostatics. PET-MAD's energies favour large dipoles more than r²SCAN's do, so it probably exaggerates differences between layers. The slab's free faces can set its gap. The melt's height is fixed by an assumed volume for each oxide, which the added thickness mostly repeats.", "note": "This is one small glass. Its step scatters from glass to glass by 0.6 to 1.2 V, depending on the layer, so only the mean of many is a prediction. A state's shares are as the DFT code divides it among the atoms, and another division would give other shares.", "zero_of_the_shifts": "The blank only adds HfO₂ to HfO₂, which should shift nothing, yet its vacuum step lies 0.26 ± 0.05 V from that of the stack with no layer, for an unknown cause. So the zero of these shifts is unsure by about that much, and those from the blank were mostly more negative than the measured ones. This layer's mean shift is negative from the blank and positive from the stack with no layer, so the calculation doesn't show which way it moves a threshold.", "threshold_shift_of_all_cells_V": {"mean": -0.268, "standard_error": 0.071, "cells": 116, "mean_from_the_stack_with_no_layer": 0.018}, "r2SCAN": {"vacuum_step_hafnia_less_silica_eV": -2.596, "slab_gap_eV": 2.411, "highest_filled_state_shares": {"O": 0.4, "Si": 0.0, "Hf": 0.02, "Sn": 0.01, "Ag": 0.58}, "lowest_empty_state_shares": {"O": 0.55, "Si": 0.01, "Hf": 0.05, "Sn": 0.27, "Ag": 0.13}, "threshold_shift_V": 1.493, "largest_force_left_eV_per_angstrom": 0.112, "dopants": {"Ag": {"effective_coordination_number": 2.92, "oxygen_bond_angstrom": 2.241, "share_of_its_oxygens_on_Si": 0.17, "share_of_its_oxygens_on_Hf": 0.83}, "Sn": {"effective_coordination_number": 5.11, "oxygen_bond_angstrom": 2.034, "share_of_its_oxygens_on_Si": 0.16, "share_of_its_oxygens_on_Hf": 0.72}}, "Si_O_Si_bridges": 44, "oxygens_on_one_Si": 8, "O_O_bonds": 0}, "structure_from_the_learned_potentials": {"cell_angstrom": [10.5, 10.5, 29.0], "elements": "O Si O Si O O Si Si O Si O Si O O O O Si O O O O Si Si O O O Si O O O O O Si O O O O Si O O O O Si O O Si Si Si O O O Si O O Si O O O O O O Si Si O O O O O Si Si Si Si O O O O O Hf O Hf O Hf O O O O Hf O O O Hf O O O Hf Hf O O O O O Hf O O O Hf O O O O O Hf Hf Hf Hf Hf Hf O O Hf O O O O Hf Hf O Hf O O Hf O Hf O O O O Hf Hf Hf O O O O Sn O O O O O Sn Sn O Sn Sn Sn O O O Ag Ag O O O O", "tags": "110001111000001110101000011001101010100010010100000011001001111111111100121211121111221212211211111221221222122112122122212212122222111122121211111111111111111111111", "positions_angstrom": [[2.903, 8.946, 11.079], [6.406, 2.64, 11.035], [5.775, 4.204, 5.46], [0.482, 7.724, 6.103], [7.397, 4.171, 7.47], [2.935, 3.342, 9.683], [7.195, 10.343, 11.523], [1.454, 8.724, 11.734], [6.876, 4.068, 11.606], [7.151, 4.893, 6.023], [1.87, 5.605, 8.339], [2.647, 4.184, 8.349], [4.549, 8.046, 6.361], [10.038, 4.964, 7.335], [6.926, 2.598, 9.525], [3.726, 0.41, 17.992], [5.787, 7.235, 9.738], [0.224, 9.252, 5.559], [7.365, 7.708, 9.691], [6.677, 8.81, 7.474], [7.027, 1.421, 11.886], [1.114, 0.074, 6.012], [10.056, 5.0, 5.704], [2.691, 8.866, 8.264], [0.391, 0.531, 7.38], [0.894, 4.212, 11.259], [1.027, 2.817, 12.118], [0.072, 7.45, 7.679], [1.223, 1.496, 5.23], [10.345, 1.696, 12.067], [0.55, 9.726, 10.819], [8.544, 4.627, 5.199], [3.477, 9.405, 9.641], [0.797, 4.043, 5.223], [4.819, 2.425, 11.115], [3.434, 2.932, 5.515], [7.014, 10.21, 9.896], [5.918, 7.465, 6.992], [4.088, 4.281, 7.614], [10.306, 6.548, 5.221], [0.28, 8.339, 18.118], [8.363, 1.619, 7.565], [0.286, 5.98, 8.359], [7.451, 8.029, 14.625], [2.669, 10.062, 6.065], [6.512, 5.575, 12.037], [9.507, 0.617, 8.187], [7.537, 9.067, 8.82], [5.611, 6.534, 8.285], [2.092, 7.518, 6.051], [8.942, 9.605, 8.292], [4.738, 3.371, 6.417], [1.193, 7.117, 11.554], [9.738, 1.136, 9.698], [7.131, 2.637, 7.955], [1.788, 3.089, 7.477], [10.12, 7.743, 14.876], [5.706, 2.26, 7.188], [6.842, 6.506, 6.055], [6.108, 5.449, 13.595], [4.883, 8.589, 9.668], [10.005, 0.421, 11.124], [4.953, 5.609, 14.737], [5.45, 6.22, 10.956], [2.096, 9.493, 16.305], [9.966, 5.711, 12.76], [8.79, 10.077, 11.836], [3.542, 0.563, 9.672], [3.411, 2.006, 10.471], [0.312, 5.741, 11.372], [1.808, 2.898, 5.839], [3.081, 8.616, 6.699], [9.025, 5.433, 20.146], [2.015, 8.985, 23.797], [7.325, 8.199, 18.042], [5.516, 8.982, 23.793], [3.69, 3.179, 18.119], [9.016, 9.447, 18.363], [2.052, 2.754, 19.931], [3.766, 2.585, 23.359], [1.951, 5.478, 20.11], [3.786, 6.962, 19.707], [7.328, 0.252, 18.191], [2.047, 0.23, 20.083], [3.768, 4.055, 21.968], [7.268, 4.053, 21.977], [5.631, 9.419, 18.353], [2.024, 6.542, 23.741], [3.79, 8.432, 18.262], [0.265, 4.058, 21.98], [7.265, 2.58, 23.363], [0.765, 1.164, 15.212], [3.75, 1.995, 15.503], [9.015, 6.541, 23.748], [3.823, 1.7, 19.556], [0.243, 6.9, 19.691], [1.15, 3.314, 13.622], [3.682, 4.806, 14.171], [9.342, 10.142, 16.277], [2.019, 3.733, 23.789], [7.27, 1.328, 21.777], [5.285, 4.474, 18.125], [3.774, 6.583, 21.783], [0.258, 1.332, 21.782], [1.2, 9.234, 13.248], [5.518, 5.172, 22.265], [0.263, 9.303, 21.983], [7.269, 6.581, 21.786], [5.47, 0.248, 20.068], [3.764, 9.303, 21.976], [9.014, 3.732, 23.797], [0.527, 9.596, 15.078], [2.575, 3.409, 14.918], [3.767, 7.834, 23.369], [2.015, 9.43, 18.466], [0.265, 7.836, 23.376], [9.016, 5.173, 22.273], [0.369, 2.954, 18.062], [5.517, 1.289, 23.729], [7.266, 7.833, 23.373], [3.765, 1.328, 21.777], [1.987, 8.0, 19.952], [7.268, 9.3, 21.978], [5.517, 6.539, 23.742], [0.347, 1.65, 19.753], [0.264, 2.585, 23.367], [8.936, 2.691, 19.715], [5.517, 10.417, 22.26], [0.268, 6.584, 21.791], [9.014, 8.984, 23.801], [2.014, 10.42, 22.266], [5.513, 3.731, 23.79], [7.285, 1.489, 19.718], [5.8, 2.746, 19.258], [3.652, 5.694, 18.171], [4.065, 9.974, 14.022], [2.014, 1.293, 23.733], [9.014, 10.42, 22.266], [7.303, 6.791, 19.666], [2.019, 5.174, 22.267], [2.322, 1.93, 11.663], [9.012, 1.29, 23.74], [0.155, 5.546, 18.143], [5.504, 5.455, 20.016], [8.817, 7.133, 13.514], [5.466, 4.952, 16.154], [4.668, 7.192, 14.854], [6.319, 9.347, 12.409], [7.693, 6.663, 12.011], [0.28, 0.415, 18.17], [9.119, 4.214, 18.38], [3.77, 0.11, 15.86], [8.551, 2.979, 16.842], [1.988, 4.305, 18.398], [5.634, 8.82, 14.234], [9.956, 1.612, 16.579], [1.808, 4.421, 16.383], [7.371, 5.288, 18.142], [8.994, 7.968, 19.883], [0.696, 6.094, 15.668], [7.39, 6.589, 16.263], [9.073, 0.152, 20.119], [10.186, 5.939, 9.862], [5.491, 9.618, 16.275], [5.621, 7.983, 19.884]]}, "structure_after_r2SCAN": {"cell_angstrom": [10.5, 10.5, 29.0], "elements": "O Si O Si O O Si Si O Si O Si O O O O Si O O O O Si Si O O O Si O O O O O Si O O O O Si O O O O Si O O Si Si Si O O O Si O O Si O O O O O O Si Si O O O O O Si Si Si Si O O O O O Hf O Hf O Hf O O O O Hf O O O Hf O O O Hf Hf O O O O O Hf O O O Hf O O O O O Hf Hf Hf Hf Hf Hf O O Hf O O O O Hf Hf O Hf O O Hf O Hf O O O O Hf Hf Hf O O O O Sn O O O O O Sn Sn O Sn Sn Sn O O O Ag Ag O O O O", "tags": "110001111000001110101000011001101010100010010100000011001001111111111100121211121111221212211211111221221222122112122122212212122222111122121211111111111111111111111", "positions_angstrom": [[2.919, 8.914, 11.057], [6.435, 2.639, 11.03], [5.775, 4.204, 5.46], [0.482, 7.724, 6.103], [7.397, 4.171, 7.47], [2.945, 3.335, 9.678], [7.223, 10.341, 11.524], [1.472, 8.719, 11.704], [6.944, 4.066, 11.576], [7.151, 4.893, 6.023], [1.87, 5.605, 8.339], [2.647, 4.184, 8.349], [4.549, 8.046, 6.361], [10.038, 4.964, 7.335], [6.944, 2.576, 9.523], [3.84, 0.349, 17.974], [5.804, 7.232, 9.736], [0.224, 9.252, 5.559], [7.381, 7.702, 9.684], [6.677, 8.81, 7.474], [7.036, 1.415, 11.892], [1.114, 0.074, 6.012], [10.056, 5.0, 5.704], [2.691, 8.866, 8.264], [0.391, 0.531, 7.38], [0.93, 4.205, 11.251], [1.058, 2.818, 12.116], [0.072, 7.45, 7.679], [1.223, 1.496, 5.23], [10.377, 1.7, 12.056], [0.576, 9.738, 10.81], [8.544, 4.627, 5.199], [3.494, 9.4, 9.628], [0.797, 4.043, 5.223], [4.844, 2.448, 11.112], [3.434, 2.932, 5.515], [7.021, 10.204, 9.904], [5.918, 7.465, 6.992], [4.088, 4.281, 7.614], [10.306, 6.548, 5.221], [0.424, 8.266, 18.094], [8.363, 1.619, 7.565], [0.286, 5.98, 8.359], [7.549, 8.012, 14.636], [2.669, 10.062, 6.065], [6.586, 5.568, 12.018], [9.507, 0.617, 8.187], [7.537, 9.067, 8.82], [5.611, 6.534, 8.285], [2.092, 7.518, 6.051], [8.942, 9.605, 8.292], [4.738, 3.371, 6.417], [1.162, 7.123, 11.557], [9.751, 1.143, 9.694], [7.131, 2.637, 7.955], [1.788, 3.089, 7.477], [10.227, 7.699, 14.881], [5.706, 2.26, 7.188], [6.842, 6.506, 6.055], [6.202, 5.399, 13.581], [4.9, 8.585, 9.671], [10.028, 0.431, 11.112], [5.046, 5.533, 14.715], [5.502, 6.223, 10.97], [2.235, 9.407, 16.295], [10.008, 5.655, 12.775], [8.819, 10.087, 11.83], [3.562, 0.558, 9.687], [3.439, 2.01, 10.468], [0.321, 5.72, 11.364], [1.808, 2.898, 5.839], [3.081, 8.616, 6.699], [9.17, 5.35, 20.118], [2.166, 8.909, 23.768], [7.466, 8.113, 18.003], [5.667, 8.907, 23.764], [3.83, 3.106, 18.122], [9.154, 9.368, 18.322], [2.199, 2.678, 19.92], [3.918, 2.509, 23.33], [2.104, 5.401, 20.079], [3.939, 6.886, 19.679], [7.476, 0.176, 18.158], [2.19, 0.151, 20.065], [3.92, 3.979, 21.939], [7.419, 3.978, 21.948], [5.784, 9.337, 18.315], [2.176, 6.466, 23.713], [3.943, 8.361, 18.251], [0.416, 3.982, 21.952], [7.416, 2.505, 23.335], [0.95, 1.114, 15.229], [3.854, 1.94, 15.494], [9.166, 6.465, 23.72], [3.969, 1.621, 19.538], [0.39, 6.83, 19.658], [1.183, 3.312, 13.627], [3.778, 4.723, 14.148], [9.477, 10.093, 16.26], [2.17, 3.658, 23.76], [7.421, 1.252, 21.749], [5.433, 4.385, 18.095], [3.925, 6.507, 21.754], [0.409, 1.256, 21.754], [1.26, 9.224, 13.23], [5.67, 5.096, 22.236], [0.414, 9.227, 21.954], [7.42, 6.505, 21.758], [5.621, 0.168, 20.039], [3.915, 9.227, 21.948], [9.165, 3.656, 23.768], [0.668, 9.532, 15.072], [2.657, 3.328, 14.878], [3.918, 7.758, 23.341], [2.162, 9.352, 18.445], [0.416, 7.76, 23.348], [9.167, 5.097, 22.244], [0.529, 2.888, 18.048], [5.668, 1.213, 23.7], [7.417, 7.757, 23.344], [3.916, 1.252, 21.748], [2.134, 7.921, 19.925], [7.419, 9.224, 21.95], [5.668, 6.463, 23.714], [0.502, 1.579, 19.733], [0.415, 2.509, 23.338], [9.08, 2.609, 19.676], [5.668, 10.341, 22.231], [0.419, 6.508, 21.762], [9.165, 8.908, 23.772], [2.165, 10.344, 22.237], [5.664, 3.655, 23.761], [7.433, 1.404, 19.688], [5.953, 2.658, 19.218], [3.813, 5.619, 18.15], [4.129, 9.879, 14.025], [2.165, 1.217, 23.705], [9.165, 10.345, 22.238], [7.448, 6.711, 19.634], [2.17, 5.098, 22.238], [2.363, 1.938, 11.679], [9.163, 1.214, 23.711], [0.299, 5.473, 18.128], [5.656, 5.374, 19.988], [8.9, 7.102, 13.517], [5.575, 4.869, 16.124], [4.758, 7.116, 14.855], [6.371, 9.329, 12.421], [7.757, 6.672, 12.014], [0.43, 0.351, 18.147], [9.268, 4.14, 18.354], [3.887, 0.06, 15.843], [8.72, 2.917, 16.809], [2.138, 4.235, 18.371], [5.713, 8.746, 14.228], [10.114, 1.546, 16.572], [1.972, 4.375, 16.363], [7.516, 5.201, 18.115], [9.134, 7.887, 19.846], [0.857, 6.048, 15.612], [7.52, 6.484, 16.193], [9.217, 0.069, 20.086], [10.186, 5.918, 9.864], [5.613, 9.577, 16.254], [5.778, 7.905, 19.856]]}, "run_times": ["melt and quench of 2 cells with the learned potential PET-MAD, 64 runs (165 atoms): 2,189 to 5,012 s each on 4 vCPUs (AMD EPYC, Intel Xeon).", "r²SCAN relaxation, 127 runs (165 atoms): 136 to 1,533 s each on 16 vCPUs (AMD EPYC, Intel Xeon).", "HSE06 single point, 4 runs (165 atoms): 758 to 1,166 s each on 16 vCPUs (Intel Xeon)."]}